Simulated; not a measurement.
{"formula": "Hg3ZnCl8", "space_group": "R-3m", "property": "refractive index and optical absorption", "method": {"name": "r²SCAN+rVV10 by independent particles, moved to HSE06's gap, without excitons, local fields, phonons or spin–orbit coupling", "program": "dft", "known_error": "In our tests on 54 crystals with direct gaps over 1.2 eV, it missed the refractive index measured below the gap by 3% on average, while Abbe numbers were about a quarter too high, and absorption near the edge was often only half the measured."}, "notes": ["Local fields would lower the index and the absorption most for light polarised perpendicular to its layers. In our tests on four layered semiconductors, that index less the one within the layers was 0.2 to 0.6 too high, so a large birefringence may be half the real one, and a small one many times too small or of the wrong sign. If p, d or f levels of Hg form a band edge, spin–orbit coupling mixes them, which can brighten a weak or forbidden transition, though not one that parity forbids, and can shrink the spread between polarisations.", "The onsets share the error of HSE06's gap. In our tests on 31 oxides and halides of Zn, Cd, Ga, In, Ge, Sn or Sb, HSE06's gap was nearly always narrower than the measured one, by 0.55 eV on average.", "The remaining notes are on the crystal's structure and ground state.", "The gap of a halide in r²SCAN+rVV10 is typically 25 to 35% too narrow, by our tests."], "values": {"refractive_index_at_long_wavelengths": 1.99, "electronic_permittivity": 3.97, "refractive_index_at_589_nm": 2.05, "refractive_index_at_589_nm_by_polarisation": {"across c": 2.07, "along c": 2.0}, "birefringence_at_long_wavelengths": 0.066, "birefringence_at_589_nm": 0.071, "abbe_number": 24, "onset_of_direct_absorption_at_1_per_μm_eV": 4.01, "onset_above_band_gap_eV": 0.61, "onset_of_direct_absorption_at_10_per_μm_eV": 4.56, "direct_absorption_at_589_nm_per_μm": 0, "efficiency_of_an_ideal_solar_cell_0.5_μm_thick_by_direct_absorption_percent": 0.2}, "structure": {"cell": {"a": 7.634, "c": 17.418}, "sites": [["Hg", "9d", 0.5, 0, 0.5], ["Zn", "3b", 0, 0, 0.5], ["Cl", "6c", 0, 0, 0.251], ["Cl", "18h", 0.1546, 0.8454, 0.5814]], "relaxed_in": "r²SCAN+rVV10", "starting_structure": "a calculated one from the Alexandria database"}, "ground_state": {"method": "r²SCAN+rVV10", "program": "dft", "energy_above_hull_meV_per_atom": 37, "magnetic_order": "none"}, "notes_on_the_results": {"notes": ["Every transition is moved up by 0.84 eV, which makes the least direct gap 3.40 eV, as in HSE06. That is also its band gap.", "The transition across r²SCAN+rVV10's least direct gap, at Γ, is forbidden or nearly so: its Kane energy 2|p|²/m is under 0.01 eV. The first transition at that point whose mean Kane energy is 1 eV or more lies 0.63 eV higher.", "Direct absorption that is under 1 per μm, but can still matter in a thick piece, begins at the least direct gap of 3.40 eV.", "Some polarisation reaches 1 per μm at 3.96 eV, and at 4.12 eV all of them do, a spread of 0.15 eV. By axis, it is first reached at 4.12 eV across c and 3.96 eV along c.", "Up to 10 eV, the mean ε₂, smoothed by 0.1 eV, has peaks of 6.1 at 6.2 eV, 3.8 at 7.4 eV and 4.4 at 8.5 eV.", "The remaining notes are on the crystal's structure and ground state.", "The crystal's relaxation began in space group C2/m with 12 atoms in the primitive cell, and ended within 0.03 Å of the higher symmetry of space group R-3m."]}, "run_times": {"this_property": ["HSE06 single point with band energies (12 atoms, 36 k-points, bands at 6 k-points): 30 s on 16 vCPUs (Intel Xeon).", "r²SCAN+rVV10 single point with independent-particle optics (12 atoms, 60 k-points, 118 bands, k·p interpolation between the k-points): 1.8 min on 4 vCPUs (Intel Xeon).", "r²SCAN+rVV10 single point with independent-particle optics (12 atoms, 60 k-points, 1 k-point for the optics, 25 empty bands): 30 s on 4 vCPUs (Intel Xeon).", "Together these used 17 vCPU-minutes."]}}